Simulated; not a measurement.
{"formula": "SrBiBSe4", "space_group": "C2/m", "property": "orbital make-up of the electronic states", "method": {"name": "r²SCAN+rVV10, with Löwdin's projections of the states", "program": "our DFT code", "known_error": "In our tests on 61 crystals, our DFT code and VASP agreed within 0.05 eV on a centre and 1 point on a share nine times in ten, but another choice of orbitals often changes a share by 10 to 60% of itself, and typically moves a centre by 0.1 eV, or by 0.3 for an early metal's d and 0.7 for a metal's p."}, "notes": ["Our DFT code projects the states on free atoms' orbitals, made orthogonal by Löwdin's method, and our own script averages over energy, so counts and shares are approximate.", "A shell's centre is the mean energy of the middle 80% of its filled states, over all its element's atoms, and its marks are the means around their 10% and 90% points. Its count includes its share of the bonds, so a formally empty shell has one too.", "Energies are from the valence-band top, and states are counted down to −17 eV. A shell may have gaps between its marks, so its centre is a mean and needn't be a level. Weight in a distant band can pull a mark far out, and the centre too.", "The shares of the highest filled and the lowest empty state are means over any states that are degenerate with them. Those within 0.3 eV can differ, since a flatter band nearby can outweigh that state.", "The rest of the states lies in shells that aren't named, such as most elements' outer s, or in no orbital, as between the atoms. Most metals' empty p shells aren't projected on, so their neighbours' counts and shares take in part of that weight.", "The empty d shell of Sr is projected on for the shares, and not for the counts.", "The d shell of Sr is wide enough to take in part of the neighbours' states, so its weight in the filled states can be too high.", "These states are calculated without spin–orbit coupling, which would split Bi 6p and Se 4p.", "The remaining notes are on the crystal's structure and ground state.", "Without spin–orbit coupling, the gap in r²SCAN+rVV10 of a compound of Pb, Bi or Po can be far wider than the real one, as it is in PbTe and Bi₂Te₃.", "With spin–orbit coupling a gap in r²SCAN+rVV10 is usually too narrow, so it needn't be nearer the real one than the gap without."], "structure": {"cell": {"a": 14.789, "b": 6.506, "c": 7.925, "beta": 102.87}, "sites": [["Sr", "4i", 0.1856, 0, 0.1725], ["Bi", "4i", 0.4595, 0, 0.2438], ["B", "4i", 0.1053, 0, 0.6549], ["Se", "4i", 0.03, 0, 0.8238], ["Se", "4i", 0.3375, 0, 0.9397], ["Se", "8j", 0.1428, 0.2561, 0.5686]], "relaxed_in": "r²SCAN+rVV10", "starting_structure": "a calculated one from the Open Quantum Materials Database"}, "values": {"filled_shells": {"Bi 6s": {"electrons_per_atom": 1.9, "centre_eV": -10.43, "lower_mark_eV": -13.5, "upper_mark_eV": -5.4}, "Bi 6p": {"electrons_per_atom": 2.4, "centre_eV": null, "lower_mark_eV": null, "upper_mark_eV": -1.5}, "B 2p": {"electrons_per_atom": 2.3, "centre_eV": null, "lower_mark_eV": null, "upper_mark_eV": -2.0}, "Se 4p": {"electrons_per_atom": 4.6, "centre_eV": -2.34, "lower_mark_eV": -5.4, "upper_mark_eV": -0.8}}, "shares_within_0.3_eV_of_the_valence_band_top_percent": {"Se 4p": 96, "Bi 6p": 2, "Sr 4d": 1, "the rest": 2}, "shares_within_0.3_eV_of_the_conduction_band_bottom_percent": {"Bi 6p": 54, "Se 4p": 24, "B 2p": 8, "Sr 4d": 4, "the rest": 10}, "shares_of_the_highest_filled_state_percent": {"Se 4p": 98, "the rest": 1}, "shares_of_the_lowest_empty_state_percent": {"Bi 6p": 61, "Se 4p": 22, "B 2p": 4, "Sr 4d": 2, "the rest": 11}}, "ground_state": {"method": "r²SCAN+rVV10", "program": "our DFT code", "energy_above_hull_meV_per_atom": 61, "magnetic_order": "none"}, "notes_on_the_results": {"notes": ["Part of Bi 6p lies far down, among the s bands, which pull its lower mark down to −9.7 eV, and can pull its centre too, which comes out at −3.40 eV, so neither is given as a value.", "Part of B 2p lies far down, among the s bands, which pull its lower mark down to −13.1 eV, and can pull its centre too, which comes out at −6.05 eV, so neither is given as a value."]}, "run_times": {"this_property": ["Our DFT code, r²SCAN+rVV10 single point with density of states, 2 runs (14 atoms, 100 k-points, 700-point k-mesh for the density of states): 48 to 59 s each on 16 vCPUs (AMD EPYC).", "Of these, the runs added for the analysis of the shells (methods run: r²SCAN+rVV10) used 16 vCPU-minutes.", "Of these, the runs added for the analysis of the band edges (methods run: r²SCAN+rVV10) used 13 vCPU-minutes.", "A calculation may also rest on runs that weren't added for it."]}}